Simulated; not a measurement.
{"formula": "IrPdPt", "space_group": "C2/m", "property": "plasma frequency and Fermi velocity", "method": {"name": "r²SCAN", "program": "The DFT code and BoltzTraP2 26.3.1", "known_error": "In our tests on 28 metals, its plasma frequencies missed the measured ones by 13% in the median and were mostly too high, most of all in the magnets Fe and FeSn, at 1.7 and 2.6 times the measured."}, "notes": ["BoltzTraP2 interpolated the bands from 4730 irreducible k-points. The sums over the Fermi surface are at 300 K, without spin–orbit coupling. The plasma frequency is Drude's, unscreened. All electrons are taken to have one mean free path λ, which isn't calculated. Correlations that make electrons heavier are left out."], "structure": {"cell": {"a": 8.688, "b": 3.899, "c": 5.512, "beta": 108.63}, "sites": [["Ir", "4i", 0.1644, 0, 0.0721], ["Pd", "4i", 0.1679, 0, 0.5815], ["Pt", "4i", 0.4979, 0, 0.2456]], "relaxed_in": "r²SCAN", "starting_structure": "a calculated one from the Alexandria database"}, "values": {"plasma_frequency_eV": 5.44, "rms_fermi_velocity_1e5_m_per_s": 3.82, "resistivity_times_mean_free_path_1e-16_ohm_m2": 7.09, "lowest_plasma_frequency_eV": 4.33, "highest_plasma_frequency_eV": 6.36, "resistivity_times_mean_free_path_along_best_axis_1e-16_ohm_m2": 5.53, "resistivity_times_mean_free_path_along_worst_axis_1e-16_ohm_m2": 10.4}, "ground_state": {"method": "r²SCAN", "program": "dft", "energy_above_hull_meV_per_atom": 93, "magnetic_order": "none"}, "notes_on_the_results": {"notes": ["The plasma frequency is 6.36 eV at 2° from the normal to the ab plane, 5.44 along b and 4.33 at 2° from a, with a root mean square of 5.44. On their own k-mesh, these sums have 1.14 states per eV and atom at the Fermi level.", "The resistivity times λ is 5.53 × 10⁻¹⁶ Ω m² at 3° from the normal to the ab plane, 6.83 along b and 10.4 at 3° from a, with a harmonic mean of 7.09."]}, "run_times": {"this_property": ["r²SCAN single point with band energies (6 atoms, 480 k-points, bands at 262 k-points): 13 s on 4 vCPUs (AMD EPYC).", "r²SCAN single point with band energies, 10 runs (6 atoms, 480 k-points): from 6 s (bands at 320 k-points) to 10 s (bands at 1,183 k-points) on 16 vCPUs (AMD EPYC), summing to 76 s.", "BoltzTraP2, band interpolation and Boltzmann transport, 3 runs (6 atoms): from 5 s (7 bands, 262 irreducible k-points) to 15 s (8 bands, 1,598 irreducible k-points) on 4 vCPUs (AMD EPYC), summing to 29 s.", "BoltzTraP2, band interpolation and Boltzmann transport (6 atoms, 8 bands, 4,730 irreducible k-points): 62 s on 32 vCPUs (Intel Xeon).", "Together these used 56 vCPU-minutes."]}}